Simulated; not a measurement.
{"formula": "SrZn2As2", "space_group": "P-3m1", "property": "band gap under pressure", "method": {"name": "r²SCAN, from cells of slightly less and more volume with the shape and atoms relaxed, at 0 K", "program": "dft", "known_error": "In our tests of r²SCAN on nine mostly stiff crystals without moments, the gap's dE/d ln V was on average 1.0 eV from the measured one and its dE/dP 7 meV per GPa, though a soft crystal's error per GPa can be many times that."}, "caution": "The crystal's structure or ground state is in some doubt; see the notes after the results.", "values": {"gap_slope_with_pressure_meV_per_GPa": 42.4, "gap_slope_with_log_volume_eV": -2.61, "least_direct_gap_slope_with_log_volume_eV": -2.51, "hydrostatic_bulk_modulus_GPa": 61.6}, "structure": {"cell": {"a": 4.214, "c": 7.271}, "sites": [["Sr", "1a", 0, 0, 0], ["Zn", "2d", "1/3", "2/3", 0.3714], ["As", "2d", "1/3", "2/3", 0.7278]], "relaxed_in": "r²SCAN", "starting_structure": "a calculated one from the Materials Project"}, "ground_state": {"method": "r²SCAN", "program": "dft", "energy_above_hull_meV_per_atom": 0, "band_gap_eV": 0.72, "magnetic_order": "none"}, "notes_on_the_results": {"notes": ["With 2% less and more volume (steps of 0.02 in ln V), and the shape and atoms relaxed, the pressure changes by +1.29 and −1.18 GPa, which is a bulk modulus of 61.6 GPa. Each 1% of volume changes a by 0.32% and c by 0.36%.", "The r²SCAN gap changes by +53 meV when squeezed and by −52 meV when stretched, so dE/d ln V is −2.61 eV and dE/dP is 42.4 meV per GPa.", "The least direct gap changes by +51 meV when squeezed and by −49 meV when stretched, so its dE/d ln V is −2.51 eV and its dE/dP is 40.7 meV per GPa.", "The remaining notes are on the crystal's structure and ground state.", "Learned potentials relaxed some other structures of this formula and put them higher, and DFT didn't calculate them, so one may still be lower.", "At its size, the gap in r²SCAN is typically 20 to 40% too narrow, by our tests, and can be under half the real one."]}, "run_times": {"this_property": ["r²SCAN relaxation in a fixed cell, 5 runs (5 atoms, 375 k-points): from 10 s (1 step) to 22 s (4 steps) on 4 vCPUs (AMD EPYC), summing to 78 s.", "r²SCAN single point with band energies, 3 runs (5 atoms, 243 k-points, bands at 47 k-points): 6 s each on 4 vCPUs (AMD EPYC), summing to 18 s.", "Together these used 6.4 vCPU-minutes."]}}